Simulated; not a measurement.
{"formula": "Ag3AuS2", "space_group": "R32", "property": "surface energy and band edges", "of": {"face": "(1 1 -2 0)", "terminations": ["half a plane of Ag, with Ag at 0.68 Å beneath it as cut", "half a plane of Ag, with AuS2 at 2.31 Å beneath it as cut"]}, "method": {"name": "r²SCAN on a slab", "program": "dft"}, "notes": ["The cut leaves half of one plane on each side, and a face that ends in a whole plane can have very different values.", "The slab's two sides differ, so its energy and stress are their means, and any pair of numbers is in the order of the terminations.", "The slab is bare and stoichiometric. A learned potential (PET-OMat) chose its cut and starting positions, from which r²SCAN relaxed it, with its middle held.", "The values leave out spin–orbit coupling.", "The remaining notes are on the crystal's structure and ground state.", "r²SCAN puts Cu's and Ag's filled d levels too high, so such a compound's gap is typically 0.6 to 1.1 eV too narrow, and can close."], "caution": "Some of these results are doubtful; see the notes after them.", "values": {"mean_surface_energy_J_per_m2": null, "ionisation_energy_eV": null, "electron_affinity_eV": null}, "structure": {"cell": {"a": 7.601, "c": 8.554}, "sites": [["Ag", "9d", 0.6073, 0, 0], ["Au", "3a", 0, 0, 0], ["S", "6c", 0, 0, 0.2686]], "relaxed_in": "r²SCAN", "starting_structure": "a calculated one from the Alexandria database", "slab": {"atoms": 48, "thickness_A": 15.2, "surface_cell": {"a": 8.55, "b": 9.23, "gamma": 72.0}}}, "ground_state": {"method": "r²SCAN", "program": "dft", "energy_above_hull_meV_per_atom": 21, "magnetic_order": "none"}, "notes_on_the_results": {"notes": ["More than 3.5 Å below the face, neighbouring atoms move 1.1 Å against each other as the slab relaxes, so it may no longer be a piece of this crystal. So its figures are unreliable, and none is given as a value.", "The cut breaks 5.3 Ag–S (2.41 Å) bonds per nm², besides 5.3 Ag–Au (2.98 Å) and 2.7 Ag–Ag (2.96 Å) contacts, for the two new faces together.", "The remaining notes are on the crystal's structure and ground state.", "Another structure of this formula, one from the Materials Project in space group I4_132, lies 15 meV per atom below the crystal."], "on_the_method": {"known_error": "None applies, since it gives no value."}}, "run_times": {"this_property": ["The learned potential PET-OMat, first guess at the structure, which DFT may not use (6 atoms): 11 s on 4 vCPUs (AMD EPYC).", "The learned potential PET-OMat, screening and relaxations of candidate slabs, 3 runs (at most 128 atoms): from 70 s (1 face) to 9.5 min (12 faces) on 16 vCPUs (AMD EPYC), summing to 13 min.", "r²SCAN relaxation in a fixed cell, 5 runs (cell with vacuum): from 19 s (18 atoms, 16 k-points, 6 steps) to 58 s (42 atoms, 9 k-points, 8 steps) on 16 vCPUs (AMD EPYC), summing to 3.1 min.", "r²SCAN single point, 8 runs: from 9 s (6 atoms, 72 k-points) to 48 s (30 atoms, 9 k-points, cell with vacuum) on 4 vCPUs (AMD EPYC), summing to 3.0 min.", "r²SCAN single point, 5 runs: from 24 s (42 atoms, 9 k-points, cell with vacuum) to 4.0 min (72 atoms, 42 k-points, cell with vacuum) on 16 vCPUs (AMD EPYC), summing to 7.4 min.", "r²SCAN single point with band energies, 2 runs (cell with vacuum): 29 s (24 atoms, 16 k-points, bands at 24 k-points) and 46 s (42 atoms, 9 k-points, bands at 13 k-points) on 16 vCPUs (AMD EPYC).", "r²SCAN single point with band energies, 2 runs (6 atoms, bands at 1 k-point): 6 s (54 k-points) and 7 s (5×5×5 k-mesh) on 4 vCPUs (AMD EPYC).", "HSE06 single point with band energies (6 atoms, 5×5×5 k-mesh, bands at 4 k-points): 31 s on 16 vCPUs (AMD EPYC).", "HSE06 single point, 2 runs (cell with vacuum): 33 s (18 atoms, 9 k-points) and 44 s (30 atoms, 4 k-points) on 16 vCPUs (AMD EPYC).", "Together these used 7.2 vCPU-hours.", "These runs were for 3 cuts of its faces together."]}}